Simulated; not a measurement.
{"formula": "Sr7Sn(BO3)6", "space_group": "R-3", "property": "effective masses", "method": {"name": "r²SCAN without spin–orbit coupling or phonons, as the bare bands' conductivity masses, averaged over each edge's carriers at 300 K", "program": "The DFT code and BoltzTraP2 26.3.1", "known_error": "We have no test on bands as narrow as its holes', whose masses depend strongly on the functional, and whose real carriers often hop as small polarons, while in our tests the electrons' masses of 12 semiconductors were 8% off HSE06's."}, "notes": ["A carrier's mass is the harmonic mean over directions.", "The distance to the next band is the least at one k-point, among the states within 0.1 eV of the edge.", "Coordinates of k are in the reciprocal axes of the conventional cell.", "The remaining notes are on the crystal's structure and ground state.", "The gap in r²SCAN is typically 20 to 30% too narrow, by our tests."], "values": {"electron_mass_mₑ": 0.67, "electron_masses_by_direction_mₑ": {"in the ab plane": 0.68, "along c": 0.66}, "electron_density_of_states_mass_mₑ": 0.65, "effective_density_of_conduction_states_at_300_K_per_cm3": 1.3e+19, "conduction_bottom_at": "Γ", "distance_to_the_next_conduction_band_eV": 1.77, "hole_mass_mₑ": 17, "hole_masses_by_direction_mₑ": {"in the ab plane": 15, "along c": 26}, "hole_density_of_states_mass_mₑ": 20, "effective_density_of_valence_states_at_300_K_per_cm3": 2.2e+21, "valence_top_at": "near k = (0.34, 0.35, 0.23)", "distance_to_the_next_valence_band_eV": 0.0}, "structure": {"cell": {"a": 12.474, "c": 9.245}, "sites": [["Sr", "3a", 0, 0, 0], ["Sr", "18f", 0.0349, 0.4643, 0.3068], ["Sn", "3b", 0, 0, 0.5], ["B", "18f", 0.0561, 0.1953, 0.2453], ["O", "18f", 0.0047, 0.2609, 0.191], ["O", "18f", 0.0294, 0.1559, 0.3903], ["O", "18f", 0.0363, 0.8644, 0.1684]], "relaxed_in": "r²SCAN", "starting_structure": "a calculated one from the Materials Cloud three-dimensional crystals database, as copied in the data set Massive Atomic Diversity"}, "ground_state": {"method": "r²SCAN", "program": "dft", "energy_above_hull_meV_per_atom": 0, "magnetic_order": "none"}, "run_times": {"this_property": ["r²SCAN single point with band energies, 5 runs (32 atoms, 3×3×3 k-mesh): from 9 s (bands at 30 k-points) to 37 s (bands at 320 k-points) on 16 vCPUs (AMD EPYC), summing to 2.0 min.", "r²SCAN single point with band energies (32 atoms, 3×3×3 k-mesh, bands at 1 k-point): 8 s on 4 vCPUs (AMD EPYC).", "BoltzTraP2, band interpolation and Boltzmann transport (32 atoms, 7 bands, 335 irreducible k-points): 6 s on 4 vCPUs (AMD EPYC).", "Together these used 34 vCPU-minutes."]}}